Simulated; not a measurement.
{"formula": "MgCo4P2", "space_group": "P4_2/mnm", "property": "magnetic ordering temperature, exchange couplings and magnons", "method": {"name": "r²SCAN linear response, with a classical Monte Carlo", "program": "The DFT code and UppASD 6.0.2"}, "notes": ["The spins are turned slightly, with all the electrons free to relax, and the energy is mapped on E = −Σ J e·e over pairs of unit vectors, so a positive J favours parallel spins.", "The model leaves out anisotropy, which can hold a collinear order against a small gain.", "The Curie–Weiss temperature is much rougher than an ordering temperature, and can have the wrong sign where couplings compete.", "A coupling's neighbours are the number of such pairs that an atom of its first site has, on average.", "The remaining notes are on the crystal's structure and ground state.", "r²SCAN puts the magnetic metals Cr, Fe and Co too low in energy beside many of their compounds, so one that has been made can seem unstable, most of all where that element is among its competing phases.", "r²SCAN can give a metal moments that are too large, or that the real one lacks, and can choose the wrong order."], "caution": "Some of these results are doubtful; see the notes after them.", "structure": {"cell": {"a": 6.858, "c": 3.492}, "sites": [["Mg", "2a", 0, 0, 0], ["Co", "8i", 0.1664, 0.5735, 0], ["P", "4f", 0.2682, 0.2682, 0]], "relaxed_in": "r²SCAN", "starting_structure": "a calculated one from the Alexandria database"}, "values": {"neel_temperature_K": 152, "mean_field_temperature_K": 258, "curie_weiss_temperature_K": 11, "model_keeps_the_order": false, "magnon_bandwidth_meV": null, "mean_spins_with_what_they_induce_μB": {"Co": 0.7}, "chief_couplings": [{"pair": "Co–Co", "distance_Å": 2.48, "neighbours": 4, "spins": "parallel", "J_meV": 14.4}, {"pair": "Co–Co", "distance_Å": 2.48, "neighbours": 1, "spins": "parallel", "J_meV": -11.9}, {"pair": "Co–Co", "distance_Å": 2.52, "neighbours": 1, "spins": "opposed", "J_meV": 1.3}, {"pair": "Co–Co", "distance_Å": 3.49, "neighbours": 2, "spins": "parallel", "J_meV": -0.7}, {"pair": "Co–Co", "distance_Å": 3.95, "neighbours": 1, "spins": "opposed", "J_meV": -6.1}, {"pair": "Co–Co", "distance_Å": 4.01, "neighbours": 4, "spins": "opposed", "J_meV": -2.5}, {"pair": "Co–Co", "distance_Å": 4.29, "neighbours": 2, "spins": "parallel", "J_meV": -2.1}, {"pair": "Co–Co", "distance_Å": 4.55, "neighbours": 4, "spins": "opposed", "J_meV": -1.2}, {"pair": "Co–Co", "distance_Å": 4.93, "neighbours": 2, "spins": "opposed", "J_meV": -5.7}, {"pair": "Co–Co", "distance_Å": 5.75, "neighbours": 1, "spins": "opposed", "J_meV": -3.0}]}, "ground_state": {"method": "r²SCAN", "program": "dft", "energy_above_hull_meV_per_atom": 94, "magnetic_order": "antiferromagnetic"}, "notes_on_the_results": {"notes": ["In this calculation it is a metal.", "All of one atom's couplings add up to: Co +66.3 meV. In such a sum each counts as positive where it favours this order. The model fades them out between 12 and 24 Å, and each sum is of the faded ones, though the chief couplings are given whole. In the model, parallel spins lie 32 meV per spin above this order, with the structure held.", "Cooled in UppASD, the model ends in a spiral or canted state, 0.22 meV per spin below this order. That gain is 0.7% of the cooled state's energy. In that state the Co–Co pairs at 4.01 Å that are opposed in this order have a mean cosine of −0.92, and the Co–Co pairs at 4.93 Å that are opposed in this order have a mean cosine of −0.88.", "In a classical Monte Carlo (UppASD) the cooled state orders at 152 K, against 258 K in mean field. That state isn't the collinear order that was calculated, but is nearly level with it and has no net moment either, so its temperatures are taken for the crystal's. Moments this small change their size as they turn, which the model leaves out, so the temperatures may be wrong by a factor of two or more. Couplings that oppose this order cancel 46% of those that favour it. The Monte Carlo's figure is sensitive to errors in that share.", "The response is on a k-mesh of 500 points, with a smearing of 0.1 eV.", "A metal's distant couplings converge slowly. In our test on 142 metals of up to 16 atoms, by the force theorem, a k-mesh 1.5 times as fine, with the couplings faded out by 36 Å, changed the mean-field temperature by a median 1%. It changed those stiffnesses and magnon speeds that we would give as values by a median 3%, and one in ten by over 14%, and it reversed the order's stability against small turns in 9 of the metals."]}, "run_times": {"this_property": ["r²SCAN single point (14 atoms, 80 k-points, spin-polarised, light settings): 23 s on 4 vCPUs (Intel Xeon).", "r²SCAN single point with exchange couplings (14 atoms, 500 k-points, spin-polarised): 15 min on 16 vCPUs (Intel Xeon).", "UppASD, classical Heisenberg Monte Carlo temperature scan with the model's ground state (8 spins and 11,292 couplings per cell, supercells of some thousands of spins): 37 min on 4 vCPUs (Intel Xeon).", "Together these used 6.5 vCPU-hours."]}}